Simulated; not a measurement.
{"formula": "Pb8Zn(BO3)6", "space_group": "R-3", "property": "band gap", "method": {"name": "HSE06, without phonons or spin–orbit coupling, but for the values that name the coupling", "program": "dft"}, "notes": ["HSE06's band edges were sought on its k-mesh, at points where the ground state's bands lie at or near their edges, and where its own levels pointed to a narrower gap. So a place that symmetry doesn't fix is usually taken from those bands, and is only rough.", "The change that spin–orbit coupling makes to the gap is from HSE06 made self-consistent with it.", "Coordinates of k are in the reciprocal axes of the conventional cell."], "values": {"band_gap_eV": 4.01, "gap_type": "indirect", "valence_top_at": "zone-boundary point k = (0, 0, 1.5)", "conduction_bottom_at": "near k = (0.55, −0.1, 0.5)", "least_direct_gap_eV": 4.19, "least_direct_gap_at": "near k = (0.3, 0.27, 0.63)", "band_gap_with_spin_orbit_eV": 3.89, "least_direct_gap_with_spin_orbit_eV": 4.06}, "structure": {"cell": {"a": 9.59, "c": 18.251}, "sites": [["Pb", "6c", 0, 0, 0.1907], ["Pb", "18f", 0.0333, 0.2695, 0.5853], ["Zn", "3a", 0, 0, 0], ["B", "18f", 0.0183, 0.6034, 0.5724], ["O", "18f", 0.0081, 0.3999, 0.129], ["O", "18f", 0.03, 0.187, 0.072], ["O", "18f", 0.0663, 0.5596, 0.4138]], "relaxed_in": "r²SCAN", "starting_structure": "a calculated one from the Materials Cloud three-dimensional crystals database, as copied in the data set Massive Atomic Diversity"}, "ground_state": {"method": "r²SCAN", "program": "dft", "energy_above_hull_meV_per_atom": 6, "band_gap_eV": 3.3, "band_gap_with_spin_orbit_eV": 3.19, "magnetic_order": "none"}, "notes_on_the_results": {"on_the_method": {"known_error": "In our tests on crystals other than halides to which it gave 4 to 6 eV, HSE06 missed 14 measured band gaps by 0.4 eV on average, nearly always too narrow, and 28 edges of absorption by as much, either way."}}, "run_times": {"this_property": ["HSE06 single point with band energies, 2 runs (33 atoms, bands at 4 k-points): 42 s (16 k-points) and 52 s (9 k-points) on 16 vCPUs (AMD EPYC).", "HSE06+SOC single point with band energies (33 atoms, 9 k-points, bands at 4 k-points): 3.0 min on 32 vCPUs (AMD EPYC).", "Together these used 2.0 vCPU-hours."]}}